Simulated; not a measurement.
{"material": "Hf0.5Zr0.5O2 with Ga on 6.25% of the cation sites, Sc on 6.25% of the cation sites and compensating vacancies on 3.12% of the O sites, stress-free", "series": ["Hf0.5Zr0.5O2 with 2 X on cation sites, 2 Sc on cation sites and 2 anion vacancies, in a cell of 32 formula units, stress-free: the element X changes", "Hf0.5Zr0.5O2 with n Ga on cation sites, n Sc on cation sites and n anion vacancies, in a cell of 32 formula units, stress-free: the number n changes", "Fluorite oxides with 2 Ga on cation sites, 2 Sc on cation sites and 2 anion vacancies, in a cell of 32 formula units, stress-free: the host changes"], "method": "Plane-wave PAW DFT in our DFT code, with static nuclei, in a neutral periodic cell of 32 formula units, Hf14Zr14Ga2Sc2O62. Structures were searched with the learned potential PET-MAD, which also proposed the steps, and relaxed on r²SCAN+rVV10's forces at the k-point (¼, ¼, ¼). Values in r²SCAN, PBEsol and LDA are each relaxed again in that functional, on its own lattice, and HSE06's are single points on the r²SCAN+rVV10 structures. Energies, gaps and charges are taken on four k-points that include Γ, after a search for lower electronic states, which also tries spin in the main method, and in the others if the gap is narrow. A gap is between the last filled and the first empty level there, a defect's included. The smooth cutoff is centred at 570 eV, or 510 eV in HSE06. The cell's edges are free and its angles held, but for the monoclinic phase's own. The polar phase's long axis is a, its polar and spacer layers alternate along b, and its polar axis is c. Space groups are those of the pure oxides. Each phase was tested for a plateau by relaxing its atoms further, towards 0.001 eV/Å, and then its cell if they moved, and any fall of over 0.5 meV per formula unit was kept. The cations are in one fixed quasi-random arrangement. Coordinations are Hoppe's effective ones, with their weighted bond lengths. PET-MAD tried each compensating vacancy or guest anion on each site in turn, separately in each stress-free phase. With several such vacancies that reaches only a few of their arrangements, so a phase's lowest one may lie several to tens of meV per formula unit under the one that is given. The search for the tetragonal phase leans against forms in which Hf and Zr lose their eighth bond, and of two searches for a sevenfold phase, one that keeps it whole is preferred to one that half collapses. Two cells' levels are lined up by the mean electrostatic potential at their O atoms. There is no vibrational, surface or interface energy.", "known_errors": ["The checks against measurements give mean differences, for r²SCAN+rVV10 unless another method is named. Our marks were set beforehand. A value's is in brackets, and changes between compositions or stresses have to be within 50% of their size, with 80% going the right way.", "The polar phase's lattice constants, against measured ones of HfO2 with Ce, Y or Zr and of ZrO2: 0.6% off on 16 values (mark 1%). This met our marks.", "The HSE06 gap, against a film of Hf0.5Zr0.5O2: 6% too high on 1 value (mark 10%). This met our marks.", "The tetragonal phase's energy over the monoclinic's at 0 K, against the heats of that change in hot HfO2 and ZrO2: 28% too high on 2 values (mark 30%); the change is 98% off. This missed our marks.", "Whether the dopants with which one lab found a high remanent polarisation (Y, La, Sr, Ba, Nd, Sm and Er) favour polar over monoclinic HfO2, at 6.25%, more than those with a low one (Al, Ga, In, Mg, Co and Ni): 42 of 42 pairs go the right way. This met our marks. The order within either group wasn't tested.", "Which way HfO2's phases move with more Y, Sr, Ba, Mg or Ce, against experiment: 5 of 6 go the right way. This met our marks. The wrong one is Mg's.", "Other dopants weren't checked, nor the effects of vacancies or strain.", "VASP's r²SCAN+rVV10 differs by 6% on 23 energies (of 36 meV per formula unit on average).", "In undoped crystals, on 33 energies (of 47 meV per formula unit on average), the differences from the RPA are 6% for r²SCAN+rVV10, 33% for r²SCAN, 13% for PBEsol, 35% for LDA and 50% for HSE06.", "A doped cell's stress-free phases are searched twice, the second time harder. So a lower form may remain.", "Another quasi-random arrangement of the dopants changed 84 energies between phases by 24% on average, and 28 meV per formula unit at most."], "doubts": ["Some of these results are doubtful; see the notes after them."], "energy_over_the_polar_phase_meV_per_formula_unit": {"monoclinic (P2₁/c)": {"r²SCAN+rVV10": -38.0, "r²SCAN": -50.3, "PBEsol": -50.5, "LDA": -40.3, "HSE06": -57.9, "methods_agree_on_the_sign": "yes"}, "antipolar orthorhombic (Pbca)": {"r²SCAN+rVV10": -12.4, "r²SCAN": -6.0, "PBEsol": -8.6, "LDA": -14.0, "HSE06": -0.3, "methods_agree_on_the_sign": "too close to tell"}, "tetragonal (P4₂/nmc)": {"r²SCAN+rVV10": -21.3, "r²SCAN": -11.9, "PBEsol": -21.0, "LDA": -40.3, "HSE06": -13.3, "methods_agree_on_the_sign": "yes"}}, "lowest_of_these": {"r²SCAN+rVV10": "monoclinic", "r²SCAN": "monoclinic", "PBEsol": "monoclinic", "LDA": "monoclinic or tetragonal (within 2 meV)", "HSE06": "monoclinic"}, "r²SCAN+rVV10_over_the_polar_phase_in_two_other_quasi_random_arrangements_searched_once_meV_per_formula_unit": [{"monoclinic": -32.0, "antipolar": -11.9, "tetragonal": 0.2}, {"monoclinic": -39.2, "antipolar": -17.2, "tetragonal": -16.1}], "changes": {"from": "Hf0.5Zr0.5O2, stress-free", "the monoclinic (P2₁/c) phase's energy over the polar phase's, in meV per formula unit": {"r²SCAN+rVV10": 0.9, "r²SCAN": 5.4, "PBEsol": 5.9, "LDA": 3.9, "HSE06": 7.7, "methods_agree_on_the_sign": "too close to tell"}, "the antipolar orthorhombic (Pbca) phase's energy over the polar phase's, in meV per formula unit": {"r²SCAN+rVV10": 4.4, "r²SCAN": 7.0, "PBEsol": 5.4, "LDA": 1.9, "HSE06": 10.2, "methods_agree_on_the_sign": "too close to tell"}, "the tetragonal (P4₂/nmc) phase's energy over the polar phase's, in meV per formula unit": {"r²SCAN+rVV10": -75.2, "r²SCAN": -68.3, "PBEsol": -71.5, "LDA": -79.5, "HSE06": -67.5, "methods_agree_on_the_sign": "yes"}, "the polar phase's gap, in eV": {"r²SCAN+rVV10": -0.38, "r²SCAN": -0.33, "PBEsol": -0.32, "LDA": -0.37, "HSE06": -0.41, "methods_agree_on_the_sign": "yes"}, "the polar phase's last filled and first empty levels, in eV": {"HSE06": [0.04, -0.37]}}, "phases": {"polar orthorhombic (Pca2₁)": {"search": "PET-MAD relaxed 243 starts, of which 192 kept this phase, and r²SCAN+rVV10 refined 18.", "r²SCAN+rVV10": {"a_b_c_A": [5.242, 5.036, 5.063], "volume_per_cation_site_A3": 33.41, "by_element": {"Ga": {"coordination": 4.9, "bond_A": 1.963, "bader_charge_e": 2.0}, "Hf": {"coordination": 6.5, "bond_A": 2.12, "bader_charge_e": 2.72}, "Zr": {"coordination": 6.5, "bond_A": 2.133, "bader_charge_e": 2.68}, "Sc": {"coordination": 5.7, "bond_A": 2.096, "bader_charge_e": 2.11}, "O": {"coordination": 3.3, "bond_A": 2.115, "bader_charge_e": -1.35}}, "mean_anion_shifts_from_fluorite_A": {"tetragonal_along_a": 0.352, "polar_along_c": 0.245, "antipolar_along_c": 0.267}, "rms_shift_from_the_pure_phase_A": 0.24}, "r²SCAN": {"a_b_c_A": [5.262, 5.047, 5.077]}, "PBEsol": {"a_b_c_A": [5.234, 5.032, 5.057]}, "LDA": {"a_b_c_A": [5.182, 4.993, 5.014]}, "gap_eV": {"r²SCAN+rVV10": 4.2, "r²SCAN": 4.25, "PBEsol": 3.71, "LDA": 3.68, "HSE06": 5.31}, "lowest_sites_found": [{"what": "anion vacancy", "bonded_sites": ["Ga", "Zr", "Zr"], "nearest_dopant_A": 2.1, "nearest_vacancy_A": 2.7}, {"what": "anion vacancy", "bonded_sites": ["Sc", "Zr", "Zr"], "nearest_dopant_A": 2.2, "nearest_vacancy_A": 2.7}]}, "monoclinic (P2₁/c)": {"search": "PET-MAD relaxed 171 starts, of which 171 kept this phase, and r²SCAN+rVV10 refined 18.", "r²SCAN+rVV10": {"a_b_c_A": [5.264, 5.095, 5.175], "angles_deg": [90.0, 90.0, 98.8], "volume_per_cation_site_A3": 34.29, "by_element": {"Ga": {"coordination": 5.2, "bond_A": 1.979, "bader_charge_e": 2.0}, "Hf": {"coordination": 6.5, "bond_A": 2.117, "bader_charge_e": 2.71}, "Zr": {"coordination": 6.6, "bond_A": 2.134, "bader_charge_e": 2.68}, "Sc": {"coordination": 5.7, "bond_A": 2.101, "bader_charge_e": 2.1}, "O": {"coordination": 3.4, "bond_A": 2.115, "bader_charge_e": -1.35}}}, "r²SCAN": {"a_b_c_A": [5.299, 5.118, 5.174], "angles_deg": [90.0, 90.0, 99.0]}, "PBEsol": {"a_b_c_A": [5.271, 5.097, 5.166], "angles_deg": [90.0, 90.0, 99.2]}, "LDA": {"a_b_c_A": [5.212, 5.05, 5.133], "angles_deg": [90.0, 90.0, 99.1]}, "gap_eV": {"r²SCAN+rVV10": 4.17, "r²SCAN": 4.2, "PBEsol": 3.66, "LDA": 3.64, "HSE06": 5.29}, "last_filled_and_first_empty_levels'_shifts_from_the_polar_phase_eV": {"HSE06": [-0.01, -0.03]}, "lowest_sites_found": [{"what": "anion vacancy", "bonded_sites": ["Ga", "Hf", "Zr"], "nearest_dopant_A": 2.1, "nearest_vacancy_A": 2.9}, {"what": "anion vacancy", "bonded_sites": ["Ga", "Hf", "Hf", "Sc"], "nearest_dopant_A": 2.1, "nearest_vacancy_A": 2.9}]}, "antipolar orthorhombic (Pbca)": {"search": "PET-MAD relaxed 171 starts, of which 171 kept this phase, and r²SCAN+rVV10 refined 18.", "r²SCAN+rVV10": {"a_b_c_A": [5.205, 5.014, 5.055], "volume_per_cation_site_A3": 32.98, "by_element": {"Ga": {"coordination": 5.5, "bond_A": 1.991, "bader_charge_e": 2.01}, "Hf": {"coordination": 6.7, "bond_A": 2.124, "bader_charge_e": 2.72}, "Zr": {"coordination": 6.6, "bond_A": 2.137, "bader_charge_e": 2.68}, "Sc": {"coordination": 6.0, "bond_A": 2.143, "bader_charge_e": 2.12}, "O": {"coordination": 3.4, "bond_A": 2.121, "bader_charge_e": -1.35}}}, "r²SCAN": {"a_b_c_A": [5.217, 5.028, 5.069]}, "PBEsol": {"a_b_c_A": [5.189, 5.015, 5.052]}, "LDA": {"a_b_c_A": [5.143, 4.977, 5.009]}, "gap_eV": {"r²SCAN+rVV10": 4.08, "r²SCAN": 4.13, "PBEsol": 3.7, "LDA": 3.7, "HSE06": 5.21}, "last_filled_and_first_empty_levels'_shifts_from_the_polar_phase_eV": {"HSE06": [-0.04, -0.13]}, "lowest_sites_found": [{"what": "anion vacancy", "bonded_sites": ["Ga", "Zr", "Zr"], "nearest_dopant_A": 2.1, "nearest_vacancy_A": 4.8}, {"what": "anion vacancy", "bonded_sites": ["Ga", "Hf", "Hf", "Sc"], "nearest_dopant_A": 2.2, "nearest_vacancy_A": 4.8}]}, "tetragonal (P4₂/nmc)": {"search": "PET-MAD relaxed 171 starts, of which 171 kept this phase, and r²SCAN+rVV10 refined 18.", "r²SCAN+rVV10": {"a_b_c_A": [5.066, 5.083, 5.08], "volume_per_cation_site_A3": 32.7, "by_element": {"Ga": {"coordination": 4.1, "bond_A": 1.893, "bader_charge_e": 1.98}, "Hf": {"coordination": 6.9, "bond_A": 2.143, "bader_charge_e": 2.73}, "Zr": {"coordination": 6.7, "bond_A": 2.151, "bader_charge_e": 2.69}, "Sc": {"coordination": 6.7, "bond_A": 2.162, "bader_charge_e": 2.13}, "O": {"coordination": 3.4, "bond_A": 2.133, "bader_charge_e": -1.36}}, "rms_shift_from_the_pure_phase_A": 0.26, "share_of_Hf_and_Zr_with_eight_bonds_of_those_that_vacancies_allow": 0.86}, "r²SCAN": {"a_b_c_A": [5.074, 5.098, 5.097]}, "PBEsol": {"a_b_c_A": [5.059, 5.076, 5.073]}, "LDA": {"a_b_c_A": [5.019, 5.03, 5.026]}, "gap_eV": {"r²SCAN+rVV10": 4.46, "r²SCAN": 4.47, "PBEsol": 3.96, "LDA": 3.98, "HSE06": 5.64}, "last_filled_and_first_empty_levels'_shifts_from_the_polar_phase_eV": {"HSE06": [-0.06, 0.28]}, "lowest_sites_found": [{"what": "anion vacancy", "bonded_sites": ["Ga", "Hf", "Hf", "Sc"], "nearest_dopant_A": 2.1, "nearest_vacancy_A": 6.0}, {"what": "anion vacancy", "bonded_sites": ["Ga", "Hf", "Hf", "Zr"], "nearest_dopant_A": 2.4, "nearest_vacancy_A": 6.0}]}, "non-polar orthorhombic (Pbcn)": {"search": "PET-MAD relaxed 363 starts, of which 171 kept this phase, and r²SCAN+rVV10 refined 13.", "not_found": "In r²SCAN+rVV10 it relaxed to a structure nearer to the tetragonal phase. It ended 0.24 Å rms from the pure tetragonal phase, with 2 atoms over 0.7 Å from its sites, and 18% of the way to the polar phase. That end lies at +10.3 meV per formula unit from the polar phase."}}, "r²SCAN+rVV10_structure_of_the_polar_phase": {"cell_A": [[10.484, 0.0, 0.0], [0.0, 10.072, 0.0], [0.0, 0.0, 10.126]], "fractional_positions": {"Ga": "0.9981 0.0026 0.0102; 0.5304 0.4979 0.5169", "Hf": "0.0187 0.0090 0.4965; 0.9793 0.2330 0.7526; 0.0100 0.5043 0.5011; 0.9878 0.7482 0.2437; 0.2632 0.2479 0.5033; 0.2573 0.7287 0.4747; 0.4879 0.2644 0.2685; 0.4822 0.2431 0.7544; 0.5230 0.5118 0.9943; 0.4949 0.7354 0.2555; 0.7213 0.0047 0.7524; 0.7631 0.2409 0.9974; 0.7664 0.2374 0.4986; 0.7689 0.7441 0.9971", "Zr": "0.9867 0.2406 0.2443; 0.0167 0.5097 0.9946; 0.9856 0.7463 0.7441; 0.2404 0.0150 0.2407; 0.2357 0.0182 0.7573; 0.2704 0.2606 0.0164; 0.2355 0.5098 0.7385; 0.2718 0.7290 0.9895; 0.5070 0.0172 0.0192; 0.5132 0.0083 0.4977; 0.7365 0.0087 0.2484; 0.7373 0.5050 0.2527; 0.7392 0.5064 0.7486; 0.7623 0.7412 0.4995", "Sc": "0.2180 0.5056 0.2534; 0.4913 0.7250 0.7380", "O": "0.1431 0.1523 0.1310; 0.1161 0.1433 0.3771; 0.1298 0.1507 0.6286; 0.0975 0.0978 0.8812; 0.0650 0.4062 0.1680; 0.1767 0.4098 0.4340; 0.0630 0.4088 0.6811; 0.1835 0.4106 0.9208; 0.1397 0.6484 0.1195; 0.1016 0.6399 0.3724; 0.1357 0.6446 0.6171; 0.1193 0.6494 0.8680; 0.0773 0.9084 0.1550; 0.1780 0.9011 0.4049; 0.0912 0.9005 0.6657; 0.3950 0.1310 0.1422; 0.3639 0.1174 0.3824; 0.3784 0.0982 0.6336; 0.3552 0.1115 0.8925; 0.3263 0.3606 0.1808; 0.4301 0.3577 0.4399; 0.3155 0.3365 0.6826; 0.4380 0.3439 0.9298; 0.4051 0.6365 0.1025; 0.3452 0.6287 0.3377; 0.3835 0.6152 0.6019; 0.3751 0.5975 0.8643; 0.3338 0.8896 0.0988; 0.4198 0.8485 0.4203; 0.3232 0.8468 0.8191; 0.6373 0.1416 0.1243; 0.6170 0.1444 0.3762; 0.6309 0.1434 0.6274; 0.6039 0.1414 0.8789; 0.5707 0.4144 0.1725; 0.6775 0.4017 0.4279; 0.5655 0.4086 0.6857; 0.6882 0.4109 0.9271; 0.6463 0.6473 0.1281; 0.6049 0.6333 0.3800; 0.6391 0.6335 0.6222; 0.6201 0.6480 0.8742; 0.5664 0.9099 0.1850; 0.6773 0.9050 0.4237; 0.5580 0.9016 0.6706; 0.6619 0.9030 0.9297; 0.8888 0.1050 0.1150; 0.8673 0.1055 0.3715; 0.8844 0.0992 0.6211; 0.8454 0.1145 0.8646; 0.8161 0.3367 0.1764; 0.9275 0.3423 0.4224; 0.8196 0.3378 0.6733; 0.9351 0.3379 0.9265; 0.8910 0.6103 0.1240; 0.8605 0.6102 0.3754; 0.8864 0.6084 0.6249; 0.8695 0.6112 0.8739; 0.8217 0.8454 0.1721; 0.9307 0.8461 0.4231; 0.8167 0.8431 0.6789; 0.9359 0.8519 0.9231"}}, "notes_on_the_results": {"doubts": ["Of two searches for the stress-free polar phase, before any neutral vacancy was added, the less distorted cell was kept, which lay 21% of the way to another phase or variant. The other, at 27%, was 6 meV per formula unit lower in r²SCAN+rVV10."]}, "run_times": ["one phase's search with PET-MAD, and its r²SCAN+rVV10 relaxations in our DFT code, 20 runs (94 atoms): 441 to 6,891 s each on 8 vCPUs (AMD EPYC, Intel Xeon).", "tighter r²SCAN+rVV10 relaxations of the phases in our DFT code, 12 runs (94 atoms): 51 to 282 s each on 8 vCPUs (AMD EPYC, Intel Xeon).", "r²SCAN+rVV10 single points in our DFT code, with a search for lower electronic states and Bader charges (94 atoms): 2,327 s on 8 vCPUs (Intel Xeon).", "the phases, bands and saddle relaxed again in r²SCAN, in our DFT code, with steps from PET-MAD (94 atoms): 5,531 s on 8 vCPUs (Intel Xeon).", "tighter r²SCAN relaxations of the phases in our DFT code (94 atoms): 725 s on 8 vCPUs (Intel Xeon).", "r²SCAN single points in our DFT code, with a search for lower electronic states (94 atoms): 1,093 s on 8 vCPUs (Intel Xeon).", "the phases, bands and saddle relaxed again in PBEsol, in our DFT code, with steps from PET-MAD (94 atoms): 3,330 s on 8 vCPUs (Intel Xeon).", "tighter PBEsol relaxations of the phases in our DFT code (94 atoms): 231 s on 8 vCPUs (Intel Xeon).", "PBEsol single points in our DFT code, with a search for lower electronic states (94 atoms): 157 s on 8 vCPUs (AMD EPYC).", "the phases, bands and saddle relaxed again in LDA, in our DFT code, with steps from PET-MAD (94 atoms): 4,060 s on 8 vCPUs (Intel Xeon).", "tighter LDA relaxations of the phases in our DFT code (94 atoms): 199 s on 8 vCPUs (Intel Xeon).", "LDA single points in our DFT code, with a search for lower electronic states (94 atoms): 240 s on 8 vCPUs (Intel Xeon).", "HSE06 single points in our DFT code, with a search for lower electronic states (94 atoms): 2,487 s on 16 vCPUs (Intel Xeon).", "r²SCAN+rVV10 single points in our DFT code, with a search for lower electronic states, 2 runs (94 atoms): 250 to 258 s each on 8 vCPUs (AMD EPYC 9755, Intel Xeon)."]}